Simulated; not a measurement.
{"material": "amorphous SiO₂/largely crystalline HfO₂ with an oxide layer of 75% Nd and 25% In", "family": "dipole layers between amorphous silica and largely crystalline hafnia", "design": {"dopant": "In", "codopant": "Nd", "share": 75}, "added_cations_1e14_per_cm2": {"In": 1.81, "Nd": 5.44}, "method": "Learned potentials made this structure. NEP89 quenched the two films, and PET-MAD relaxed them, and then, with every mass set to 25 u, melted the middle of the stack at 5000 K, held it at 3200 K for 4.5 ps, cooled it to 1400 K in 9 ps and then to 100 K, and relaxed it. r²SCAN in our DFT code at 500 eV (PAW, Γ point, dipole correction) then relaxed it for up to 12 steps, towards 0.12 eV/Å. Atoms tagged 0 stayed where the potentials put them, and those tagged 2 moved as one body. The undoped stacks' and crystalline oxides' values were calculated beforehand in our DFT code, with the same PAW files. A threshold shift is the vacuum step of a blank, which is the same stack with a layer of HfO₂, less this stack's. The learned potential is poor for open 4f shells, so it melted La in place of Nd, and only the DFT relaxation tells the two apart. There Nd is trivalent, with its 4f electrons held in the core, so their levels are left out of the gap.", "check_against_measurements": "This method missed its check: for six elements, differences between mean shifts were 0.32 V off, where 0.25 was allowed and predicting no change gives 0.44. That supports a large change's direction, and not its size. The other quantities are unchecked. No measured shift was compared for In. No measured shift was compared for Nd.", "limits": "There is no silicon channel, gate metal or fixed charge, and the layer was put at the interface by hand. The potentials have no explicit long-range electrostatics. PET-MAD's energies favour large dipoles more than r²SCAN's do, so it probably exaggerates differences between layers. The slab's free faces can set its gap. The melt's height is fixed by an assumed volume for each oxide, which the added thickness mostly repeats.", "note": "This is one small glass. Its step scatters from glass to glass by 0.6 to 1.2 V, depending on the layer, so only the mean of many is a prediction. A state's shares are as our DFT code divides it among the atoms, and another division would give other shares.", "caution": "Some of these results are doubtful; see the notes after them.", "zero_of_the_shifts": "The blank only adds HfO₂ to HfO₂, which should shift nothing, yet its vacuum step lies 0.26 ± 0.05 V from that of the stack with no layer, for an unknown cause. So the zero of these shifts is unsure by about that much, and those from the blank were mostly more negative than the measured ones.", "threshold_shift_of_all_cells_V": {"mean": -0.506, "standard_error": 0.07, "cells": 128, "mean_from_the_stack_with_no_layer": -0.242}, "r2SCAN": {"vacuum_step_hafnia_less_silica_eV": -0.724, "slab_gap_eV": 2.965, "highest_filled_state_shares": {"O": 0.94, "Si": 0.0, "Hf": 0.0, "In": 0.03, "Nd": 0.03}, "lowest_empty_state_shares": {"O": 0.5, "Si": 0.02, "Hf": 0.0, "In": 0.44, "Nd": 0.02}, "threshold_shift_V": -0.693, "largest_force_left_eV_per_angstrom": 0.596, "dopants": {"In": {"effective_coordination_number": 4.02, "oxygen_bond_angstrom": 2.103, "share_of_its_oxygens_on_Si": 0.62, "share_of_its_oxygens_on_Hf": 0.12}, "Nd": {"effective_coordination_number": 5.06, "oxygen_bond_angstrom": 2.366, "share_of_its_oxygens_on_Si": 0.52, "share_of_its_oxygens_on_Hf": 0.36}}, "Si_O_Si_bridges": 41, "oxygens_on_one_Si": 14, "O_O_bonds": 0}, "structure_from_the_learned_potentials": {"cell_angstrom": [10.5, 10.5, 30.0], "elements": "O O O O O O Si O O O O O Si Si O O Si O O Si O O Si Si O O O Si O Si Si O O O O O Si O O O Si O O Si Si Si O Si Si Si Si Si O O Si Si O O O O O Si O O Si O O O O O O O Hf O Hf Hf O Hf Hf Hf O Hf O O O O O O O Hf Hf O Hf Hf O O O O Hf O O O Hf O O O O Hf O O O O O Hf O O O Hf Hf Hf O Hf O O O Hf Hf O O O O O O O O O O Hf Hf O O O Hf O In Nd O O Nd O In O O O O Nd O O Nd Nd O Nd O O", "tags": "11011101000011110100001111110101011001101010001011111001111110011000000121112121222212212121211121221121211211122111211112222122112212222121112211111111111111111111", "positions_angstrom": [[9.752, 4.427, 10.919], [5.637, 4.684, 14.296], [5.738, 10.232, 6.57], [5.512, 6.047, 17.087], [2.684, 3.244, 11.855], [4.218, 2.822, 9.69], [6.43, 6.566, 7.798], [2.612, 5.057, 9.856], [1.25, 0.537, 7.683], [0.655, 1.933, 5.562], [3.642, 8.702, 7.008], [6.142, 5.999, 9.32], [3.5, 3.939, 10.647], [6.105, 5.438, 10.836], [10.056, 1.293, 9.35], [6.995, 6.961, 14.421], [0.728, 7.141, 8.199], [2.09, 1.595, 9.853], [9.621, 7.134, 5.652], [8.644, 1.46, 8.537], [10.139, 5.967, 7.956], [3.02, 0.403, 5.89], [1.746, 3.562, 13.149], [9.357, 2.852, 13.359], [6.284, 6.477, 12.085], [8.654, 2.319, 11.991], [4.96, 0.669, 13.505], [3.169, 7.602, 13.112], [0.461, 9.756, 5.457], [5.861, 6.119, 13.672], [0.999, 1.764, 8.719], [3.378, 9.195, 12.684], [2.16, 6.698, 7.546], [1.231, 7.317, 9.75], [7.205, 4.333, 11.088], [4.944, 6.432, 7.084], [1.363, 0.512, 6.066], [7.965, 2.623, 9.446], [3.632, 9.929, 18.745], [7.773, 0.113, 8.311], [3.691, 1.284, 9.724], [8.379, 9.39, 6.14], [1.8, 7.681, 13.982], [7.14, 9.61, 7.198], [4.124, 10.233, 6.947], [3.674, 7.267, 7.719], [5.981, 9.283, 11.909], [10.28, 2.947, 6.547], [2.692, 6.668, 10.15], [3.661, 8.75, 17.576], [1.493, 10.08, 16.216], [8.455, 3.397, 10.791], [2.939, 6.883, 11.706], [0.056, 8.493, 7.603], [9.87, 8.713, 6.151], [4.737, 10.174, 12.276], [5.226, 2.899, 16.462], [4.358, 6.882, 13.938], [9.635, 6.861, 12.329], [1.879, 5.83, 16.984], [1.073, 5.031, 12.847], [9.252, 5.818, 6.6], [8.962, 2.128, 7.085], [4.7, 4.8, 11.249], [10.025, 5.329, 12.315], [9.746, 4.379, 5.956], [3.961, 7.389, 9.314], [6.796, 8.162, 7.861], [7.65, 5.815, 7.005], [4.055, 0.388, 8.441], [0.745, 3.134, 7.863], [4.145, 0.5, 11.018], [5.326, 6.849, 23.013], [2.658, 3.419, 14.473], [5.359, 0.726, 19.307], [8.871, 5.945, 19.096], [5.326, 2.965, 24.486], [7.098, 8.623, 20.429], [3.576, 4.261, 24.116], [1.736, 0.762, 19.185], [1.826, 2.966, 24.488], [7.078, 9.512, 24.114], [0.076, 0.482, 22.728], [7.076, 3.012, 22.532], [3.627, 1.916, 18.99], [5.329, 8.218, 24.484], [5.326, 0.158, 24.538], [6.919, 2.059, 18.87], [3.574, 3.011, 22.531], [1.778, 5.833, 19.058], [3.576, 9.512, 24.114], [0.064, 10.018, 18.832], [7.074, 4.262, 24.116], [0.056, 3.349, 20.436], [8.82, 9.681, 20.571], [8.892, 7.166, 20.815], [3.576, 0.484, 22.724], [7.674, 9.38, 14.95], [8.824, 6.848, 23.014], [0.08, 8.262, 22.527], [5.294, 9.71, 20.688], [8.824, 4.461, 20.65], [0.077, 9.509, 24.115], [1.831, 1.923, 20.889], [3.578, 5.734, 22.727], [4.82, 9.113, 16.578], [7.163, 4.679, 18.78], [1.826, 6.848, 23.012], [0.083, 2.006, 18.973], [3.624, 4.819, 18.823], [5.37, 4.398, 20.6], [8.827, 8.217, 24.485], [8.826, 0.158, 24.543], [7.125, 3.332, 20.446], [1.842, 4.415, 20.581], [8.798, 6.219, 17.023], [0.077, 3.009, 22.534], [8.847, 0.705, 19.032], [0.071, 8.588, 20.35], [3.588, 3.346, 20.412], [2.202, 8.712, 16.841], [5.328, 1.598, 23.013], [3.578, 8.261, 22.529], [1.826, 5.407, 24.539], [5.326, 5.408, 24.54], [5.425, 5.869, 19.11], [1.826, 1.598, 23.016], [8.828, 2.967, 24.489], [7.087, 7.261, 18.959], [5.361, 1.884, 20.926], [8.823, 5.407, 24.542], [7.075, 5.734, 22.726], [1.926, 7.13, 20.759], [7.08, 8.262, 22.528], [1.826, 8.216, 24.483], [7.079, 0.486, 22.726], [1.827, 0.157, 24.541], [3.571, 8.544, 20.501], [0.075, 4.262, 24.118], [1.912, 0.837, 17.105], [5.231, 7.136, 20.816], [0.144, 7.28, 18.776], [8.828, 1.599, 23.017], [0.074, 5.734, 22.728], [1.11, 9.534, 13.276], [7.372, 3.33, 16.656], [2.103, 0.016, 14.771], [1.86, 9.693, 20.578], [6.918, 7.941, 16.554], [0.056, 4.746, 18.859], [9.015, 0.328, 15.241], [0.47, 2.526, 13.277], [8.643, 2.275, 14.667], [7.0, 9.991, 18.81], [8.587, 1.197, 17.094], [3.964, 1.456, 15.248], [9.75, 10.119, 13.169], [9.17, 4.479, 13.462], [0.236, 6.975, 16.128], [3.9, 4.925, 15.987], [0.019, 9.486, 15.926], [7.916, 8.497, 12.796], [3.695, 7.475, 18.638], [8.764, 1.895, 20.807]]}, "structure_after_r2SCAN": {"cell_angstrom": [10.5, 10.5, 30.0], "elements": "O O O O O O Si O O O O O Si Si O O Si O O Si O O Si Si O O O Si O Si Si O O O O O Si O O O Si O O Si Si Si O Si Si Si Si Si O O Si Si O O O O O Si O O Si O O O O O O O Hf O Hf Hf O Hf Hf Hf O Hf O O O O O O O Hf Hf O Hf Hf O O O O Hf O O O Hf O O O O Hf O O O O O Hf O O O Hf Hf Hf O Hf O O O Hf Hf O O O O O O O O O O Hf Hf O O O Hf O In Nd O O Nd O In O O O O Nd O O Nd Nd O Nd O O", "tags": "11011101000011110100001111110101011001101010001011111001111110011000000121112121222212212121211121221121211211122111211112222122112212222121112211111111111111111111", "positions_angstrom": [[9.569, 4.733, 10.61], [5.824, 5.081, 14.261], [5.738, 10.232, 6.57], [5.96, 6.513, 16.937], [2.68, 3.346, 11.934], [4.07, 2.975, 9.601], [6.43, 6.566, 7.798], [2.553, 5.22, 9.999], [1.25, 0.537, 7.683], [0.655, 1.933, 5.562], [3.642, 8.702, 7.008], [6.142, 5.999, 9.32], [3.453, 4.054, 10.669], [6.086, 5.487, 10.852], [10.056, 1.284, 9.336], [7.135, 7.468, 14.191], [0.728, 7.141, 8.199], [2.091, 1.547, 9.864], [9.621, 7.134, 5.652], [8.644, 1.46, 8.537], [10.139, 5.967, 7.956], [3.02, 0.403, 5.89], [1.747, 4.088, 13.118], [9.392, 3.285, 13.287], [6.302, 6.642, 11.957], [8.927, 2.579, 11.897], [5.59, 1.194, 13.172], [3.348, 8.068, 13.119], [0.461, 9.756, 5.457], [5.988, 6.53, 13.574], [0.999, 1.764, 8.719], [3.866, 9.591, 12.75], [2.16, 6.698, 7.546], [1.223, 7.414, 9.734], [7.067, 4.263, 11.126], [4.944, 6.432, 7.084], [1.363, 0.512, 6.066], [7.958, 2.648, 9.413], [4.281, 10.795, 18.555], [7.773, 0.113, 8.311], [3.718, 1.372, 9.678], [8.379, 9.39, 6.14], [1.997, 8.388, 13.971], [7.14, 9.61, 7.198], [4.124, 10.233, 6.947], [3.674, 7.267, 7.719], [6.434, 9.583, 11.824], [10.28, 2.947, 6.547], [2.68, 6.842, 10.239], [4.296, 9.59, 17.431], [2.29, 11.206, 15.993], [8.429, 3.544, 10.688], [2.996, 7.314, 11.733], [0.056, 8.493, 7.603], [9.87, 8.713, 6.151], [5.198, 10.503, 12.182], [5.522, 3.331, 16.316], [4.47, 7.208, 13.925], [9.558, 7.189, 11.894], [2.376, 6.801, 16.908], [1.021, 5.365, 12.383], [9.252, 5.818, 6.6], [8.962, 2.128, 7.085], [4.67, 4.868, 11.308], [9.95, 5.667, 11.954], [9.746, 4.379, 5.956], [3.961, 7.389, 9.314], [6.796, 8.162, 7.861], [7.65, 5.815, 7.005], [4.055, 0.388, 8.441], [0.745, 3.134, 7.863], [4.416, 0.701, 10.923], [5.846, 7.815, 22.896], [2.769, 4.355, 14.328], [5.867, 1.627, 19.187], [9.375, 6.833, 18.978], [5.846, 3.931, 24.369], [7.607, 9.516, 20.282], [4.096, 5.227, 23.999], [2.24, 1.715, 19.032], [2.346, 3.932, 24.371], [7.597, 10.478, 23.996], [0.596, 1.448, 22.61], [7.596, 3.978, 22.414], [4.119, 2.796, 18.955], [5.848, 9.183, 24.367], [5.846, 1.124, 24.421], [7.426, 2.966, 18.733], [4.094, 3.976, 22.414], [2.285, 6.771, 18.977], [4.096, 10.478, 23.996], [0.577, 10.925, 18.686], [7.594, 5.227, 23.999], [0.572, 4.28, 20.328], [9.354, 10.594, 20.463], [9.385, 8.099, 20.663], [4.096, 1.45, 22.607], [8.718, 9.564, 15.016], [9.344, 7.814, 22.897], [0.6, 9.228, 22.41], [5.806, 10.64, 20.601], [9.332, 5.385, 20.562], [0.596, 10.475, 23.998], [2.319, 2.863, 20.774], [4.097, 6.7, 22.61], [5.561, 9.622, 16.519], [7.704, 5.556, 18.655], [2.346, 7.814, 22.894], [0.586, 2.931, 18.854], [4.083, 5.651, 18.685], [5.875, 5.325, 20.464], [9.346, 9.182, 24.368], [9.346, 1.124, 24.426], [7.647, 4.242, 20.325], [2.356, 5.359, 20.504], [9.39, 7.149, 16.941], [0.597, 3.975, 22.417], [9.363, 1.588, 18.941], [0.614, 9.533, 20.236], [4.077, 4.249, 20.319], [2.893, 9.77, 16.608], [5.847, 2.564, 22.896], [4.097, 9.227, 22.412], [2.346, 6.373, 24.422], [5.846, 6.374, 24.423], [5.926, 6.716, 18.978], [2.346, 2.564, 22.898], [9.347, 3.933, 24.372], [7.528, 8.133, 18.78], [5.907, 2.819, 20.806], [9.342, 6.373, 24.425], [7.595, 6.7, 22.609], [2.436, 8.078, 20.665], [7.6, 9.228, 22.411], [2.346, 9.182, 24.366], [7.598, 1.452, 22.609], [2.347, 1.123, 24.424], [4.12, 9.468, 20.366], [0.595, 5.228, 24.001], [2.496, 1.901, 16.988], [5.758, 8.056, 20.688], [0.697, 8.232, 18.669], [9.348, 2.565, 22.9], [0.594, 6.7, 22.611], [1.611, 10.418, 13.31], [7.608, 3.926, 16.562], [2.881, 1.088, 14.521], [2.423, 10.634, 20.391], [7.409, 8.304, 16.328], [0.575, 5.681, 18.789], [9.436, 0.946, 15.209], [0.518, 3.061, 13.535], [8.532, 2.736, 14.527], [7.533, 10.921, 18.77], [9.061, 1.99, 16.972], [4.663, 2.781, 14.282], [10.172, 10.645, 13.041], [9.141, 4.89, 13.18], [0.778, 8.21, 16.212], [4.111, 5.495, 16.168], [0.809, 10.623, 15.668], [8.408, 8.968, 12.745], [4.179, 8.331, 18.526], [9.27, 2.822, 20.695]]}, "notes_on_the_results": {"known_limit": "Where our DFT code holds a lanthanide's 4f shell in the core, it uses pslibrary's PAW files with an added f projector. That projector was set by agreement with VASP, so a repeat in VASP isn't wholly independent. "}, "run_times": ["melt and quench of 2 cells with the learned potential PET-MAD, 64 runs (164 atoms): 2,383 to 6,488 s each on 4 vCPUs (AMD EPYC, Intel Xeon).", "r²SCAN relaxation in our DFT code, 128 runs (164 atoms): 178 to 1,226 s each on 16 vCPUs (AMD EPYC, Intel Xeon).", "HSE06 single point in our DFT code, 4 runs (164 atoms): 500 to 1,017 s each on 16 vCPUs (AMD EPYC, Intel Xeon)."]}